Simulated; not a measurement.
{"material": "Pm-3m LaCd(100) on I4/mmm Y₂BiO₂(001)", "family": "joints between two conductors", "design": {"substrate": "Y2BiO2", "film": "LaCd", "fit": 1}, "method": "One abrupt interface between two stoichiometric slabs in vacuum, at 0 K, with the film strained to the substrate. Indices are on the axes of each space group's standard setting. Each crystal was relaxed beforehand in r²SCAN+rVV10 in VASP. The learned potential PET-MAD ranked its faces and endings, and with D3 chose the arrangement, and but for magnetic metals and some other magnets set the film's thinning and inner displacements and each slab's far face, which DFT holds as they are. r²SCAN+rVV10 in our DFT code (PAW, 480 eV, dipole correction) relaxed up to 6 Å on each side of the interface, and the same atoms of each slab alone, for up to three pairs of endings. The values are those of the pair with the highest work of separation less the cost of its two cuts, which is the potential's less what the bare slabs gain in DFT.", "check_against_measurements": {"summary": "The works were compared with published values for 30 pairs. The 6 pairs of solid elements, whose values rest on estimated surface energies, were 0.27 J/m² off (root mean square), but the 24 of a metal on a carbide, nitride or boride, mostly measured as liquid drops and then raised by 28% (the median by which the solid metals' calculated surface energies exceed their liquids' measured surface tensions), were 1.3 J/m² too high on average, and their differences hardly beat predicting none (1.15 against 1.26 J/m²). The work functions of 41 faces, nearly all of elements, were 0.31 eV off, and 0.11 eV too low on average. Works between other compounds, and the distance, are unchecked. About a fifth of the library was added after this comparison: most of its magnets, ordered alloys and semimetals, every crystal of over 24 atoms, and those with Pr, Nd or a noble gas.", "properties": {"work of separation": {"bar": "missed, with an error in a change of 1.18 J/m², against a bar of 0.45 and 1.44 for predicting no change", "least_change_taken_as_resolved": "1.45 J/m²"}, "contact potential": {"bar": "missed, with an error in a change of 0.41 eV, against a bar of 0.30 and 0.82 for predicting no change", "least_change_taken_as_resolved": "0.45 eV"}}}, "warnings": ["Nothing tests how far the two crystals would react in time, or whether this interface could be grown. Other faces, endings or oxygen contents can give very different values."], "substrate": {"formula": "Y2BiO2", "space_group": "I4/mmm", "lattice_lengths_A": [3.855, 3.855, 13.401], "face": "(001)", "cells_in_the_ending": 1, "outer_planes_before_relaxing": "Bi, Y at 2.2 Å", "on_the_relaxed_bare_face": "each element's outermost atom lies at a depth of 0.0 Å for Bi, 2.5 Å for Y and 3.6 Å for O", "bare_work_function_eV": 5.27}, "film": {"formula": "LaCd", "space_group": "Pm-3m", "lattice_lengths_A": [3.905, 3.905, 3.905], "face": "(100)", "cells_in_the_ending": 1, "outer_planes_before_relaxing": "La, Cd at 2.0 Å", "on_the_relaxed_bare_face": "each element's outermost atom lies at a depth of 0.0 Å for La and 1.9 Å for Cd", "note": "The lattice lengths are the unstrained crystal's, and the bare levels the strained film's.", "bare_work_function_eV": 2.97}, "fit": "1 cell of LaCd(100) on 1 of Y₂BiO₂(001), with [001] along [010], in 14.9 Å² and 16 atoms; the film is strained by −1.3% and −1.3% in the plane and +2.3% along its normal", "values": {"work_of_separation_J_per_m2": 2.91, "shortest_distance_across_A": 3.3, "contact_potential_eV": -2.3}, "standard_errors": {}, "definitions": {"work_of_separation_J_per_m2": "The energy to part the interface into two relaxed slabs, with the film still strained.", "shortest_distance_across_A": "The shortest distance between an atom of the substrate and one of the film.", "contact_potential_eV": "The film's work function less the substrate's, on the bare faces that join."}, "search": ["the learned potential PET-MAD, with D3's dispersion, relaxed 32 placings of 4 pairs of endings, and has a work of separation of 3.05 J/m² for this one", "Y₂BiO₂ ends, before relaxing and in one cell of its face, in Bi, Y at 2.2 Å", "LaCd ends, before relaxing and in one cell of its face, in La, Cd at 2.0 Å"], "other_endings": ["in the same DFT with Y₂BiO₂ ending in Y, O₂ at 1.1 Å, Y at 2.2 Å and LaCd ending in Cd, La at 2.0 Å, which ranks 0.61 J/m² behind: contact potential −0.17 eV and work of separation 2.33 J/m², with a bare work function of 4.05 eV for Y₂BiO₂, a bare work function of 3.88 eV for LaCd and Cd–Y nearest across (its joined cell's furthest atom, of Cd, moved 0.10 Å)", "in the same DFT with LaCd ending in Cd, La at 2.0 Å, which ranks 0.73 J/m² behind: contact potential −1.39 eV and work of separation 2.19 J/m², with a bare work function of 3.88 eV for LaCd and Cd–Bi nearest across (its joined cell's furthest atom, of La, moved 0.10 Å)"], "bonding": "shortest distance across 3.30 Å (La–Bi, the film's atom first); contacts within 1.17 times their covalent radii and 0.7 Å of both atoms' shortest: La–Bi 26.9 per nm² at 3.30–3.31 Å", "structure": {"cell_A": [[3.855, 0.0, 0.0], [0.0, 3.855, 0.0], [0.0, 0.0, 35.84]], "symbols": "Y O O Y Bi Y O O Y Bi Cd La Cd La Cd La", "substrate_atoms": 10, "positions_from_the_learned_potential_A": [[1.92, 1.93, 6.59], [1.93, 0.0, 7.56], [3.85, 1.93, 7.56], [3.85, 0.0, 8.79], [1.93, 1.93, 10.85], [0.0, 0.02, 13.01], [0.0, 1.94, 14.12], [1.93, 0.02, 14.12], [1.93, 1.95, 15.21], [3.85, 0.02, 17.38], [3.85, 0.03, 29.25], [1.92, 1.96, 27.38], [3.85, 0.04, 25.38], [1.92, 1.97, 23.39], [3.85, 0.04, 21.53], [1.92, 1.95, 19.39]], "relaxed_positions_A": [[1.92, 1.93, 6.59], [1.93, 0.0, 7.56], [3.85, 1.93, 7.56], [3.85, 0.0, 8.79], [1.93, 1.93, 10.85], [0.0, 0.01, 13.02], [0.0, 1.94, 14.13], [1.93, 0.01, 14.13], [1.93, 1.94, 15.22], [3.85, 0.01, 17.37], [3.85, 0.01, 29.29], [1.92, 1.94, 27.42], [3.85, 0.02, 25.43], [1.92, 1.95, 23.38], [3.85, 0.02, 21.5], [1.93, 1.95, 19.24]], "largest_force_eV_per_A": 0.006}, "run_times": ["structure search with the learned potential PET-MAD and D3 (16 atoms): 66 s on 16 vCPUs (Intel Xeon).", "r²SCAN+rVV10 relaxation of a slab in our DFT code, 4 runs (6 to 16 atoms): 28 to 260 s each on 16 vCPUs (AMD EPYC, Intel Xeon).", "r²SCAN+rVV10 single point of a slab in our DFT code, 4 runs (6 to 16 atoms): 16 to 55 s each on 16 vCPUs (AMD EPYC).", "r²SCAN+rVV10 relaxation of a slab in our DFT code, 3 runs (10 to 16 atoms): 26 to 51 s each on 16 vCPUs (AMD EPYC, Intel Xeon).", "r²SCAN+rVV10 single point of a slab in our DFT code, 3 runs (10 to 16 atoms): 7 to 23 s each on 16 vCPUs (AMD EPYC)."]}